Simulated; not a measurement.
{"series": "dissociative adsorption, as the crystal changes (reaction: GeH₄(g) → GeH₃* + H*; face: (11-20); cover of the other sites: none; site: two bonded surface atoms)", "what_changes": "the crystal", "about": "These values are gathered from the members' own records, and the series may have further members that aren't given here. A pair of members is compared in the methods that have both. The methods disagree on it if two put it in opposite orders, each by more than any stated margin, and it's otherwise too close to tell if one is within that margin. Signs are counted likewise. A percentage is null where the mean size is within the margin. Agreement between methods doesn't show that they're right.", "quantities": [{"quantity": "the barrier from the lowest earlier minimum on the surface to the saddle, in eV", "methods_and_checks": ["Plane-wave PAW DFT on slabs in VASP 6.6.1, with no zero-point terms. A learned potential proposed the structures, r²SCAN+rVV10 converged them, and any other method is a single point on those. This sort of step missed our check against measurements. Against 3 measured activation energies of hydrides' and HCl's sticking on Si(001) and Ge(001), with zero-point terms added and the lowest of our mechanisms for each, r²SCAN+rVV10 was off by 0.33 eV on average (98% of their mean size), and too low in each. On the same structures the error was 0.26 eV (77%) in HSE06-D3(BJ), 0.21 eV (62%) in rev-vdW-DF2, 0.19 eV (57%) in RPBE. An apparent activation energy of sticking is only a rough measure of the saddle's energy from the gas. These checks, and any counts of repeated searches, are from calculations in our DFT code, another code. On our DFT code's structures for 81 cases, VASP's barriers and energies differed from that code's by a mean 0.016 eV in r²SCAN+rVV10 (1.4% of their mean size), by 0.009 eV or less in HSE06-D3(BJ) and RPBE (under 1%), and by 0.031 eV in rev-vdW-DF2 (3%). In the 38 quickest of 64 cases that were repeated whole, r²SCAN+rVV10's values differed by a median 0.013 eV (1%). But three of those searches ended with another path or site, and had values up to fourfold, or 1.5 eV, apart. RPBE has no dispersion term, so can put a state that dispersion binds, as it does a large adsorbed molecule, far too high. The methods' agreement is therefore also counted without it."], "members": [{"member": "AlN, at two bonded surface atoms (bare Al and bare N)", "note": "Its reaction energy is for the product in which GeH₃ goes to the Al atom and H to the N atom, and its other values are for a path on which GeH₃ goes to the N atom and H to the Al atom.", "r²SCAN+rVV10": 0.61, "HSE06-D3(BJ)": 0.62, "rev-vdW-DF2": 0.62, "RPBE": 0.63}, {"member": "GaN, at two bonded surface atoms (bare Ga and bare N)", "r²SCAN+rVV10": 0.7, "HSE06-D3(BJ)": 0.75, "rev-vdW-DF2": 0.69, "RPBE": 0.74}], "agreement": {"margin": 0.03, "all methods but RPBE": {"on_each_member's_sign": {"agree": 2, "disagree": 0}, "on_each_pair's_order": {"agree": 1, "disagree": 0}}, "all methods": {"on_each_member's_sign": {"agree": 2, "disagree": 0}, "on_each_pair's_order": {"agree": 1, "disagree": 0}}, "HSE06-D3(BJ) against r²SCAN+rVV10": {"on_each_member's_sign": {"agree": 2, "disagree": 0}, "on_each_pair's_order": {"agree": 1, "disagree": 0}, "mean_difference": 0.03, "mean_absolute_difference_as_percent_of_the_mean_size": 4.6, "mean_absolute_difference_in_changes_between_members_as_percent_of_their_mean_size": 44.4}, "rev-vdW-DF2 against r²SCAN+rVV10": {"on_each_member's_sign": {"agree": 2, "disagree": 0}, "on_each_pair's_order": {"agree": 1, "disagree": 0}, "mean_difference": 0.0, "mean_absolute_difference_as_percent_of_the_mean_size": 1.5, "mean_absolute_difference_in_changes_between_members_as_percent_of_their_mean_size": 22.2}, "RPBE against r²SCAN+rVV10": {"on_each_member's_sign": {"agree": 2, "disagree": 0}, "on_each_pair's_order": {"agree": 1, "disagree": 0}, "mean_difference": 0.03, "mean_absolute_difference_as_percent_of_the_mean_size": 4.6, "mean_absolute_difference_in_changes_between_members_as_percent_of_their_mean_size": 22.2}}}, {"quantity": "the largest rise on the whole way from the reactants to the products, any desorption included, in eV", "methods_and_checks": ["Plane-wave PAW DFT on slabs in VASP 6.6.1, with no zero-point terms. A learned potential proposed the structures, r²SCAN+rVV10 converged them, and any other method is a single point on those. This sort of step missed our check against measurements. Against 3 measured activation energies of hydrides' and HCl's sticking on Si(001) and Ge(001), with zero-point terms added and the lowest of our mechanisms for each, r²SCAN+rVV10 was off by 0.33 eV on average (98% of their mean size), and too low in each. On the same structures the error was 0.26 eV (77%) in HSE06-D3(BJ), 0.21 eV (62%) in rev-vdW-DF2, 0.19 eV (57%) in RPBE. An apparent activation energy of sticking is only a rough measure of the saddle's energy from the gas. These checks, and any counts of repeated searches, are from calculations in our DFT code, another code. On our DFT code's structures for 81 cases, VASP's barriers and energies differed from that code's by a mean 0.016 eV in r²SCAN+rVV10 (1.4% of their mean size), by 0.009 eV or less in HSE06-D3(BJ) and RPBE (under 1%), and by 0.031 eV in rev-vdW-DF2 (3%). In the 38 quickest of 64 cases that were repeated whole, r²SCAN+rVV10's values differed by a median 0.013 eV (1%). But three of those searches ended with another path or site, and had values up to fourfold, or 1.5 eV, apart. RPBE has no dispersion term, so can put a state that dispersion binds, as it does a large adsorbed molecule, far too high. The methods' agreement is therefore also counted without it."], "members": [{"member": "AlN, at two bonded surface atoms (bare Al and bare N)", "note": "Its reaction energy is for the product in which GeH₃ goes to the Al atom and H to the N atom, and its other values are for a path on which GeH₃ goes to the N atom and H to the Al atom.", "r²SCAN+rVV10": 0.61, "HSE06-D3(BJ)": 0.62, "rev-vdW-DF2": 0.62, "RPBE": 0.63}, {"member": "GaN, at two bonded surface atoms (bare Ga and bare N)", "r²SCAN+rVV10": 0.7, "HSE06-D3(BJ)": 0.75, "rev-vdW-DF2": 0.69, "RPBE": 0.9}], "agreement": {"margin": 0.03, "all methods but RPBE": {"on_each_member's_sign": {"agree": 2, "disagree": 0}, "on_each_pair's_order": {"agree": 1, "disagree": 0}}, "all methods": {"on_each_member's_sign": {"agree": 2, "disagree": 0}, "on_each_pair's_order": {"agree": 1, "disagree": 0}}, "HSE06-D3(BJ) against r²SCAN+rVV10": {"on_each_member's_sign": {"agree": 2, "disagree": 0}, "on_each_pair's_order": {"agree": 1, "disagree": 0}, "mean_difference": 0.03, "mean_absolute_difference_as_percent_of_the_mean_size": 4.6, "mean_absolute_difference_in_changes_between_members_as_percent_of_their_mean_size": 44.4}, "rev-vdW-DF2 against r²SCAN+rVV10": {"on_each_member's_sign": {"agree": 2, "disagree": 0}, "on_each_pair's_order": {"agree": 1, "disagree": 0}, "mean_difference": 0.0, "mean_absolute_difference_as_percent_of_the_mean_size": 1.5, "mean_absolute_difference_in_changes_between_members_as_percent_of_their_mean_size": 22.2}, "RPBE against r²SCAN+rVV10": {"on_each_member's_sign": {"agree": 2, "disagree": 0}, "on_each_pair's_order": {"agree": 1, "disagree": 0}, "mean_difference": 0.11, "mean_absolute_difference_as_percent_of_the_mean_size": 16.8, "mean_absolute_difference_in_changes_between_members_as_percent_of_their_mean_size": 200.0}}}, {"quantity": "the saddle's energy from the gas, in eV", "methods_and_checks": ["Plane-wave PAW DFT on slabs in VASP 6.6.1, with no zero-point terms. A learned potential proposed the structures, r²SCAN+rVV10 converged them, and any other method is a single point on those. This sort of step missed our check against measurements. Against 3 measured activation energies of hydrides' and HCl's sticking on Si(001) and Ge(001), with zero-point terms added and the lowest of our mechanisms for each, r²SCAN+rVV10 was off by 0.33 eV on average (98% of their mean size), and too low in each. On the same structures the error was 0.26 eV (77%) in HSE06-D3(BJ), 0.21 eV (62%) in rev-vdW-DF2, 0.19 eV (57%) in RPBE. An apparent activation energy of sticking is only a rough measure of the saddle's energy from the gas. These checks, and any counts of repeated searches, are from calculations in our DFT code, another code. On our DFT code's structures for 81 cases, VASP's barriers and energies differed from that code's by a mean 0.016 eV in r²SCAN+rVV10 (1.4% of their mean size), by 0.009 eV or less in HSE06-D3(BJ) and RPBE (under 1%), and by 0.031 eV in rev-vdW-DF2 (3%). In the 38 quickest of 64 cases that were repeated whole, r²SCAN+rVV10's values differed by a median 0.013 eV (1%). But three of those searches ended with another path or site, and had values up to fourfold, or 1.5 eV, apart. RPBE has no dispersion term, so can put a state that dispersion binds, as it does a large adsorbed molecule, far too high. The methods' agreement is therefore also counted without it."], "members": [{"member": "AlN, at two bonded surface atoms (bare Al and bare N)", "note": "Its reaction energy is for the product in which GeH₃ goes to the Al atom and H to the N atom, and its other values are for a path on which GeH₃ goes to the N atom and H to the Al atom.", "r²SCAN+rVV10": -0.02, "HSE06-D3(BJ)": -0.13, "rev-vdW-DF2": 0.07, "RPBE": 0.66}, {"member": "GaN, at two bonded surface atoms (bare Ga and bare N)", "r²SCAN+rVV10": 0.14, "HSE06-D3(BJ)": 0.12, "rev-vdW-DF2": 0.21, "RPBE": 0.9}], "agreement": {"margin": 0.03, "all methods but RPBE": {"on_each_member's_sign": {"agree": 1, "disagree": 1}, "on_each_pair's_order": {"agree": 1, "disagree": 0}}, "all methods": {"on_each_member's_sign": {"agree": 1, "disagree": 1}, "on_each_pair's_order": {"agree": 1, "disagree": 0}}, "HSE06-D3(BJ) against r²SCAN+rVV10": {"on_each_member's_sign": {"agree": 1, "disagree": 0, "too_close_to_tell": 1}, "on_each_pair's_order": {"agree": 1, "disagree": 0}, "mean_difference": -0.065, "mean_absolute_difference_as_percent_of_the_mean_size": 81.2, "mean_absolute_difference_in_changes_between_members_as_percent_of_their_mean_size": 56.2}, "rev-vdW-DF2 against r²SCAN+rVV10": {"on_each_member's_sign": {"agree": 1, "disagree": 0, "too_close_to_tell": 1}, "on_each_pair's_order": {"agree": 1, "disagree": 0}, "mean_difference": 0.08, "mean_absolute_difference_as_percent_of_the_mean_size": 100.0, "mean_absolute_difference_in_changes_between_members_as_percent_of_their_mean_size": 12.5}, "RPBE against r²SCAN+rVV10": {"on_each_member's_sign": {"agree": 1, "disagree": 0, "too_close_to_tell": 1}, "on_each_pair's_order": {"agree": 1, "disagree": 0}, "mean_difference": 0.72, "mean_absolute_difference_as_percent_of_the_mean_size": 900.0, "mean_absolute_difference_in_changes_between_members_as_percent_of_their_mean_size": 50.0}}}, {"quantity": "the adsorption energy, in eV", "methods_and_checks": ["Plane-wave PAW DFT on slabs in VASP 6.6.1, with no zero-point terms. A learned potential proposed the structures, r²SCAN+rVV10 converged them, and any other method is a single point on those. This sort of step missed our check against measurements. Against 3 measured activation energies of hydrides' and HCl's sticking on Si(001) and Ge(001), with zero-point terms added and the lowest of our mechanisms for each, r²SCAN+rVV10 was off by 0.33 eV on average (98% of their mean size), and too low in each. On the same structures the error was 0.26 eV (77%) in HSE06-D3(BJ), 0.21 eV (62%) in rev-vdW-DF2, 0.19 eV (57%) in RPBE. An apparent activation energy of sticking is only a rough measure of the saddle's energy from the gas. These checks, and any counts of repeated searches, are from calculations in our DFT code, another code. On our DFT code's structures for 81 cases, VASP's barriers and energies differed from that code's by a mean 0.016 eV in r²SCAN+rVV10 (1.4% of their mean size), by 0.009 eV or less in HSE06-D3(BJ) and RPBE (under 1%), and by 0.031 eV in rev-vdW-DF2 (3%). In the 38 quickest of 64 cases that were repeated whole, r²SCAN+rVV10's values differed by a median 0.013 eV (1%). But three of those searches ended with another path or site, and had values up to fourfold, or 1.5 eV, apart. RPBE has no dispersion term, so can put a state that dispersion binds, as it does a large adsorbed molecule, far too high. The methods' agreement is therefore also counted without it."], "members": [{"member": "AlN, at two bonded surface atoms (bare Al and bare N)", "note": "Its reaction energy is for the product in which GeH₃ goes to the Al atom and H to the N atom, and its other values are for a path on which GeH₃ goes to the N atom and H to the Al atom.", "r²SCAN+rVV10": -0.63, "HSE06-D3(BJ)": -0.74, "rev-vdW-DF2": -0.55, "RPBE": 0.03}, {"member": "GaN, at two bonded surface atoms (bare Ga and bare N)", "r²SCAN+rVV10": -0.56, "HSE06-D3(BJ)": -0.62, "rev-vdW-DF2": -0.44, "RPBE": 0.16}], "agreement": {"margin": 0.03, "all methods but RPBE": {"on_each_member's_sign": {"agree": 2, "disagree": 0}, "on_each_pair's_order": {"agree": 1, "disagree": 0}}, "all methods": {"on_each_member's_sign": {"agree": 0, "disagree": 1, "too_close_to_tell": 1}, "on_each_pair's_order": {"agree": 1, "disagree": 0}}, "HSE06-D3(BJ) against r²SCAN+rVV10": {"on_each_member's_sign": {"agree": 2, "disagree": 0}, "on_each_pair's_order": {"agree": 1, "disagree": 0}, "mean_difference": -0.085, "mean_absolute_difference_as_percent_of_the_mean_size": 14.3, "mean_absolute_difference_in_changes_between_members_as_percent_of_their_mean_size": 71.4}, "rev-vdW-DF2 against r²SCAN+rVV10": {"on_each_member's_sign": {"agree": 2, "disagree": 0}, "on_each_pair's_order": {"agree": 1, "disagree": 0}, "mean_difference": 0.1, "mean_absolute_difference_as_percent_of_the_mean_size": 16.8, "mean_absolute_difference_in_changes_between_members_as_percent_of_their_mean_size": 57.1}, "RPBE against r²SCAN+rVV10": {"on_each_member's_sign": {"agree": 0, "disagree": 1, "too_close_to_tell": 1}, "on_each_pair's_order": {"agree": 1, "disagree": 0}, "mean_difference": 0.69, "mean_absolute_difference_as_percent_of_the_mean_size": 116.0, "mean_absolute_difference_in_changes_between_members_as_percent_of_their_mean_size": 85.7}}}, {"quantity": "the reaction energy, in eV", "methods_and_checks": ["Plane-wave PAW DFT on slabs in VASP 6.6.1, with no zero-point terms. A learned potential proposed the structures, r²SCAN+rVV10 converged them, and any other method is a single point on those. This sort of step missed our check against measurements. Against 3 measured activation energies of hydrides' and HCl's sticking on Si(001) and Ge(001), with zero-point terms added and the lowest of our mechanisms for each, r²SCAN+rVV10 was off by 0.33 eV on average (98% of their mean size), and too low in each. On the same structures the error was 0.26 eV (77%) in HSE06-D3(BJ), 0.21 eV (62%) in rev-vdW-DF2, 0.19 eV (57%) in RPBE. An apparent activation energy of sticking is only a rough measure of the saddle's energy from the gas. These checks, and any counts of repeated searches, are from calculations in our DFT code, another code. On our DFT code's structures for 81 cases, VASP's barriers and energies differed from that code's by a mean 0.016 eV in r²SCAN+rVV10 (1.4% of their mean size), by 0.009 eV or less in HSE06-D3(BJ) and RPBE (under 1%), and by 0.031 eV in rev-vdW-DF2 (3%). In the 38 quickest of 64 cases that were repeated whole, r²SCAN+rVV10's values differed by a median 0.013 eV (1%). But three of those searches ended with another path or site, and had values up to fourfold, or 1.5 eV, apart. RPBE has no dispersion term, so can put a state that dispersion binds, as it does a large adsorbed molecule, far too high. The methods' agreement is therefore also counted without it."], "members": [{"member": "AlN, at two bonded surface atoms (bare Al and bare N)", "note": "Its reaction energy is for the product in which GeH₃ goes to the Al atom and H to the N atom, and its other values are for a path on which GeH₃ goes to the N atom and H to the Al atom.", "r²SCAN+rVV10": -1.62, "HSE06-D3(BJ)": -1.81, "rev-vdW-DF2": -1.51, "RPBE": -0.89}, {"member": "GaN, at two bonded surface atoms (bare Ga and bare N)", "r²SCAN+rVV10": -1.75, "HSE06-D3(BJ)": -1.88, "rev-vdW-DF2": -1.56, "RPBE": -0.98}], "agreement": {"margin": 0.03, "all methods but RPBE": {"on_each_member's_sign": {"agree": 2, "disagree": 0}, "on_each_pair's_order": {"agree": 1, "disagree": 0}}, "all methods": {"on_each_member's_sign": {"agree": 2, "disagree": 0}, "on_each_pair's_order": {"agree": 1, "disagree": 0}}, "HSE06-D3(BJ) against r²SCAN+rVV10": {"on_each_member's_sign": {"agree": 2, "disagree": 0}, "on_each_pair's_order": {"agree": 1, "disagree": 0}, "mean_difference": -0.16, "mean_absolute_difference_as_percent_of_the_mean_size": 9.5, "mean_absolute_difference_in_changes_between_members_as_percent_of_their_mean_size": 46.2}, "rev-vdW-DF2 against r²SCAN+rVV10": {"on_each_member's_sign": {"agree": 2, "disagree": 0}, "on_each_pair's_order": {"agree": 1, "disagree": 0}, "mean_difference": 0.15, "mean_absolute_difference_as_percent_of_the_mean_size": 8.9, "mean_absolute_difference_in_changes_between_members_as_percent_of_their_mean_size": 61.5}, "RPBE against r²SCAN+rVV10": {"on_each_member's_sign": {"agree": 2, "disagree": 0}, "on_each_pair's_order": {"agree": 1, "disagree": 0}, "mean_difference": 0.75, "mean_absolute_difference_as_percent_of_the_mean_size": 44.5, "mean_absolute_difference_in_changes_between_members_as_percent_of_their_mean_size": 30.8}}}]}